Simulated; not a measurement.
{"title": "Diffusion of Ga through orthorhombic MoN, by Mo vacancies", "series": ["Ga in conducting nitrides, on a metal's site", "Guests in orthorhombic MoN, on the Mo site"], "method": "Plane-wave PAW DFT in our DFT code, in a neutral periodic cell of the ideal crystal, of fixed size, at 0 K, with no zero-point energy or spin–orbit coupling. The learned potential PET-OMat-S 1.0 proposed starting structures, and gives none of the values. r²SCAN relaxed them with quicker settings: a 2×2×2 k-mesh, a smearing of 0.2 eV, coarser grids, larger cores for a host's late metals, and plane waves that fade out around 390 eV. r²SCAN's energies are single points at those structures, on a 7×7×6 mesh (interpolated from a coarser one) with that cutoff at 510 eV and a search for lower electronic and magnetic states, and are extrapolated from a smearing of 0.1 eV to none. PBEsol, RPBE and optB86b-vdW gave single points on the coarse mesh, with spin only where r²SCAN has moments and with those structures stretched to each one's own lattice, and take r²SCAN's correction for the mesh.", "search": "The potential found 17 forms and tried 100 paths between them. r²SCAN then made 20 relaxations, screened the saddles that could matter by single points, and made 18 climbing-image elastic bands, from bent starts. No saddle's vibrations were calculated. The search allows one vacancy, within 4.8 Å of the guest, and at most one host atom on a wrong site, so it leaves out clusters of vacancies. This is diffusion through the perfect lattice, while in a real film grain boundaries are often much faster.", "definitions": "The migration barrier is the highest saddle of the lowest path found on which the guest can travel without end, over the defect's lowest form. The pair has to travel as a whole, so the vacancy must also get round the guest, or leave it and come back. A binding energy is positive where the two attract. The activation energies are the highest saddle over the lone guest on its site, with and without the cost of making the vacancy, and hold at low temperature while few guests are paired. But where a vacancy costs less than the binding energy, most guests on these sites are paired in equilibrium, so the one with equilibrium vacancies counts from the pair, and equals the migration barrier. Clusters aren't allowed for. A guest that prefers another sort of site has to pay that difference too. A removed host atom goes to a reservoir at either of two limits. Each is where the host meets that pure element (body-centred cubic Mo; N₂ gas) or, if that comes first, where the other element's vacancies cost nothing. Each method has its own limits, which are named as in r²SCAN. These are outer bounds, which ignore antisites, the host's other compounds and any that the guest would form. A relaxation volume is by how much the defect would swell the crystal at a fixed shape (which the bulk modulus also assumes), and directions are on the conventional cell's three axes.", "known_errors": "Against measurements, the main method's activation energies with equilibrium vacancies, taken at a pure element's chemical potential or midway between the two and not at these records' narrower limits, were 51% off on average (2.25 eV, and at worst 101% too high, for Mo in MoSi₂) for 10 cases in TiC, ZrC, NbC, NiAl, MoSi₂, TiSi₂, CoSi₂ and TiN, and 9 were too high. That misses our mark for the values. The other functionals erred alike. The cell's size and the search's limits explain a part. The rest, which wasn't tested, is probably that real samples are off stoichiometry, and diffuse by clusters of defects or along boundaries. So diffusion in a real film may be many decades faster. The barrier wasn't checked apart from the other terms. In tests, a final mesh 1.6 times as dense moved 9 barriers by 0.01 eV on average (0.4% of their size, and 0.03 eV at most), and 21 vacancies' formation energies by 0.03 eV on average (1.4% of their size, and 0.13 eV at most). Cells of twice the size moved 14 barriers by 0.09 eV on average (3.0% of their size, and 0.39 eV at most), and 12 vacancies' formation energies by 0.07 eV on average (2.3% of their size, and 0.29 eV at most). VASP in our DFT code's place moved 7 barriers by 0.01 eV on average (0.3% of their size, and 0.02 eV at most), and 4 vacancies' formation energies by 0.01 eV on average (0.3% of their size, and 0.02 eV at most). The search can miss a lower path or form. Of 53 routes that a test searched again, twice as hard and with other potentials, 4 ended with a saddle or a resting form over 0.1 eV lower, and 2 with one that much higher, by up to 23% of the barrier. Binding energies are less sure in proportion. The denser mesh moved 7 of them by 0.03 eV on average (9% of their size, and 0.06 eV at most), and the larger cells moved 10 by 0.04 eV (10%, and 0.14 eV at most).", "doubts": ["Some of these results are doubtful; see the notes after them."], "host": {"name": "orthorhombic MoN", "structure": "MnP type, a distortion of the NiAs stacking, as a model of the hexagonal δ phase, which is unstable at 0 K in r²SCAN", "space_group": "Pnma (62)", "r²SCAN lattice constants, Å": [5.619, 2.854, 5.016], "r²SCAN bulk modulus, GPa": 355, "supercell": "96 sites, at least 10.24 Å from their images", "formation energy, eV per atom": {"r²SCAN": -0.51, "PBEsol": -0.61, "RPBE": -0.22, "optB86b-vdW": -0.59}, "r²SCAN mean Bader charges, e": {"Mo": 1.48, "N": -1.48}, "r²SCAN chemical potentials, in eV from the pure elements'": {"Mo-rich": {"Mo": 0.0, "N": -1.03}, "N-rich": {"Mo": -1.03, "N": 0.0}}}, "values": {"migration barrier, eV": {"r²SCAN": 3.08, "PBEsol": 3.49, "RPBE": 3.07, "optB86b-vdW": 3.31}, "vacancy's formation energy, eV": {"against pure Mo": {"r²SCAN": 1.04, "PBEsol": 1.07, "RPBE": 0.53, "optB86b-vdW": 1.07}, "Mo-rich": {"r²SCAN": 1.04, "PBEsol": 1.07, "RPBE": 0.53, "optB86b-vdW": 1.07}, "N-rich": {"r²SCAN": 0.01, "PBEsol": 0.0, "RPBE": 0.09, "optB86b-vdW": 0.0}}, "activation energy with equilibrium vacancies, eV": {"Mo-rich": {"r²SCAN": 3.43, "PBEsol": 3.96, "RPBE": 3.07, "optB86b-vdW": 3.78}, "N-rich": {"r²SCAN": 3.08, "PBEsol": 3.49, "RPBE": 3.07, "optB86b-vdW": 3.31}}, "binding energy of the lowest pair, eV": {"r²SCAN": 0.7, "PBEsol": 0.6, "RPBE": 0.65, "optB86b-vdW": 0.6}, "activation energy at a fixed concentration of vacancies, eV": {"r²SCAN": 2.39, "PBEsol": 2.89, "RPBE": 2.42, "optB86b-vdW": 2.71}, "r²SCAN binding energy of a pair 4.04 Å apart, partly with the quicker settings, eV": 0.05, "the path's highest hop that moves the guest": {"in which": "the guest moves 2.26 Å", "its top over the lowest pair, eV": {"r²SCAN": 1.06, "PBEsol": 1.06, "RPBE": 0.98, "optB86b-vdW": 0.99}}, "directions": "That barrier is for travel within the (1 0 0) plane or any equivalent. A vacancy that goes further than 4.8 Å from the guest wasn't tried, and might open more directions at that barrier.", "migration barrier in all three dimensions (an upper bound), eV": {"r²SCAN": 3.49, "PBEsol": 3.74, "RPBE": 3.39, "optB86b-vdW": 3.61}, "agreement": "r²SCAN, PBEsol, RPBE and optB86b-vdW put the migration barrier from 3.07 to 3.49 eV, a spread of 14% of r²SCAN's value."}, "rates": {"about": "Each is log₁₀ of a rate in s⁻¹, as ν exp(−E/kT) with that functional's energy. ν is 4.5 THz, the frequency in a sine-shaped well of the limiting hop's r²SCAN height, length and mass. That leaves out the entropy and the number of equivalent hops, which can add two or more decades, and an error of 0.1 eV is 0.75 decades at 400 °C.", "one pair's passages over the highest saddle": {"100 °C": {"r²SCAN": -29.0, "PBEsol": -34.5, "RPBE": -28.8, "optB86b-vdW": -32.1}, "400 °C": {"r²SCAN": -10.4, "PBEsol": -13.5, "RPBE": -10.3, "optB86b-vdW": -12.1}, "800 °C": {"r²SCAN": -1.8, "PBEsol": -3.7, "RPBE": -1.7, "optB86b-vdW": -2.9}}}, "the lowest form, in r²SCAN": {"form": "The guest lies off the sites, 1.41 Å from the nearest. Empty sites: Mo (1.4 Å from the guest), Mo (1.4 Å from the guest).", "guest's nearest atoms' distances, Å": {"N": [1.82, 1.83, 1.83]}, "guest's Bader charge, e": 1.62, "guest's Bader volume, Å³": 9.9, "guest's moment, μB": 0.0, "relaxation volume, Å³": -1.5, "atoms around the guest (x y z from it, Å)": "N -0.06 -1.56 0.94; N -0.05 1.56 0.94; N 0.01 0.00 -1.83; Mo -1.42 -1.55 -2.38; Mo -1.43 1.56 -2.39; N 2.74 -1.46 -0.80; N -2.71 0.00 1.73; N 2.75 1.47 -0.80; Mo -1.42 -2.89 -0.11; Mo -1.42 2.89 -0.11; Mo 1.45 -1.51 2.45; Mo 1.46 1.52 2.46; Mo 1.43 -2.90 0.15; Mo 1.43 2.92 0.16; N 0.11 -2.86 -1.59; N 0.11 2.87 -1.59; Mo 1.42 1.50 -2.60; N -2.88 1.44 -0.83; N -2.88 -1.43 -0.84; Mo 1.43 -1.49 -2.62; Mo -1.40 1.46 2.66; N 0.09 0.01 3.34"}, "the highest saddle, in r²SCAN": {"on a hop in which": "an atom of Mo moves 2.8 Å", "that atom's nearest atoms' distances, Å": {"N": [1.93, 1.97, 2.11, 2.36], "Mo": [2.42]}, "guest's nearest atoms' distances, Å": {"N": [2.06, 2.13, 2.14, 2.14, 2.16, 2.3]}, "guest's Bader charge, e": 1.6, "guest's Bader volume, Å³": 8.1, "guest's moment, μB": 0.01, "relaxation volume, Å³": -1.2, "atoms around the guest (x y z from it, Å)": "N 1.26 -1.39 -0.84; N -1.30 0.04 -1.69; N 1.39 0.00 1.63; N 1.31 1.48 -0.81; N -1.40 1.41 0.84; N -1.74 -1.31 0.74; Mo 2.74 -0.02 -0.14; Mo -0.28 -2.26 1.56; Mo -2.84 0.14 -0.16; Mo 0.00 1.56 2.47; Mo -0.02 2.96 0.14; Mo -0.01 -1.49 -2.65; Mo 0.00 1.52 -2.64"}, "path": {"about": "Energies here are r²SCAN's with the quicker settings, over form A, which is the lowest with the final ones. These hops can be repeated without end, and each round advances the guest by 1.43 Å along [0 1 0] on average.", "forms": {"A": {"energy, eV": 0.0, "form": "The guest lies off the sites, 1.41 Å from the nearest. Empty sites: Mo (1.4 Å from the guest), Mo (1.4 Å from the guest)."}, "B": {"energy, eV": 0.04, "form": "The guest is on a site of Mo, 0.34 Å from its centre. Empty site: Mo (2.3 Å from the guest)."}, "C": {"energy, eV": 0.42, "form": "The guest is on a site of Mo, 0.31 Å from its centre. Empty site: Mo (2.6 Å from the guest)."}}, "hops": [{"from": "B", "to": "C", "in which": "an atom of Mo moves 2.8 Å", "top, eV": 3.2}, {"from": "C", "to": "C", "in which": "the guest moves 2.26 Å", "top, eV": 1.01}, {"from": "C", "to": "B", "in which": "an atom of Mo moves 2.8 Å", "top, eV": 3.2}, {"from": "B", "to": "B", "in which": "the guest moves 1.98 Å", "top, eV": 0.37}]}, "notes_on_the_results": {"doubts": ["With the quicker settings the perfect supercell distorts by itself, and gains 0.07 eV. Its defects may distort it differently, so their energies are uncertain by about that much.", "The final run for the highest saddle fell 0.16 eV into another electronic or magnetic state, and the atoms weren't relaxed again.", "The final run for another saddle fell 0.23 eV into another electronic or magnetic state, and the atoms weren't relaxed again."]}, "run_times": ["r²SCAN relaxation of the perfect supercell, in our DFT code (96 atoms): 48 s on 16 vCPUs (AMD EPYC).", "r²SCAN single points at the full cutoff, on the fine mesh with a search for lower electronic states, and on the coarse mesh, in our DFT code, 2 runs (95 to 96 atoms): 509 to 607 s each on 16 vCPUs (AMD EPYC).", "single points in PBEsol, RPBE, optB86b-vdW, in our DFT code, 2 runs (95 to 96 atoms): 63 to 98 s each on 8 vCPUs (AMD EPYC).", "relaxations of a reference crystal or molecule in each functional, in our DFT code, 8 runs (1 to 8 atoms): 6 to 79 s each on 8 vCPUs (AMD EPYC).", "a search for forms and paths with the learned potential PET-OMat-S 1.0, which only proposes structures (95 atoms): 927 s on 8 vCPUs (AMD EPYC).", "a stretch of the search for the lowest path, which is many r²SCAN relaxations and elastic bands, in our DFT code (95 atoms): 358 s on one H100.", "r²SCAN single points at the full cutoff, on the fine mesh with a search for lower electronic states, and on the coarse mesh, in our DFT code, 11 runs (95 to 96 atoms): 31 to 47 s each on one H100.", "single points in PBEsol, RPBE, optB86b-vdW, in our DFT code, 2 runs (95 to 96 atoms): 9 to 139 s each on one H100.", "a search for single sites' forms with the learned potential PET-OMat-S 1.0, which only proposes structures, 2 runs (95 to 96 atoms): 51 to 493 s each on 4 vCPUs (AMD EPYC).", "r²SCAN relaxations of one site, in our DFT code, 2 runs (95 to 96 atoms): 68 to 110 s each on 8 vCPUs (AMD EPYC, AMD EPYC 9755)."]}